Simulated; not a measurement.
{"formula": "Zr6PdAl", "space_group": "I4/mmm", "property": "orbital make-up of the electronic states", "method": {"name": "r²SCAN, with Löwdin's projections of the states", "program": "our DFT code", "known_error": "In our tests on 61 crystals, our DFT code and VASP agreed within 0.05 eV on a centre and 1 point on a share nine times in ten, but another choice of orbitals often changes a share by 10 to 60% of itself, and typically moves a centre by 0.1 eV, or by 0.3 for an early metal's d and 0.7 for a metal's p."}, "notes": ["Our DFT code projects the states on free atoms' orbitals, made orthogonal by Löwdin's method, and our own script averages over energy, so counts and shares are approximate.", "A shell's centre is the mean energy of the middle 80% of its filled states, over all its element's atoms, and its marks are the means around their 10% and 90% points. Its count includes its share of the bonds, so a formally empty shell has one too.", "Energies are from the Fermi level, and states are counted down to −12 eV, or −17 for Zr 4d and Al 3p. A shell may have gaps between its marks, so its centre is a mean and needn't be a level. Weight in a distant band can pull a mark far out, and the centre too.", "Densities of states are of both spins, and are converged to about 5%, except beside narrow peaks and in dips. Those at the Fermi level are averaged over about 0.1 eV, so beside a steep edge they take in its tail.", "The rest of the states lies in shells that aren't named, such as most elements' outer s, or in no orbital, as between the atoms. Most metals' empty p shells aren't projected on, so their neighbours' counts and shares take in part of that weight."], "values": {"filled_shells": {"Zr 4d": {"electrons_per_atom": 3.1, "centre_eV": -1.56, "lower_mark_eV": -3.5, "upper_mark_eV": -0.4}, "Pd 4d": {"electrons_per_atom": 9.2, "centre_eV": -3.58, "lower_mark_eV": -4.2, "upper_mark_eV": -2.0}, "Al 3p": {"electrons_per_atom": 2.4, "centre_eV": -2.6, "lower_mark_eV": -4.5, "upper_mark_eV": -0.6}}, "states_at_the_fermi_level_per_eV_per_atom": 0.88, "mean_states_per_eV_per_atom_in_ranges_from_the_fermi_level": {"−1.5 to 0 eV": 1.0, "−0.3 to 0 eV": 0.71, "0 to 0.3 eV": 1.04, "0 to 1.5 eV": 1.07}, "shares_at_the_fermi_level_percent": {"Zr 4d": 73, "Al 3p": 7, "Pd 4d": 3, "the rest": 17}, "states_at_the_fermi_level_per_eV_per_atom_of_its_element": {"Zr 4d": 0.85, "Pd 4d": 0.19, "Al 3p": 0.49}}, "structure": {"cell": {"a": 4.472, "c": 16.962}, "sites": [["Zr", "4e", 0, 0, 0.2494], ["Zr", "8g", 0, 0.5, 0.1152], ["Pd", "2a", 0, 0, 0], ["Al", "2b", 0, 0, 0.5]], "relaxed_in": "r²SCAN", "starting_structure": "a calculated one from the Alexandria database"}, "ground_state": {"method": "r²SCAN", "program": "our DFT code", "energy_above_hull_meV_per_atom": 88, "magnetic_order": "none"}, "notes_on_the_results": {"notes": ["Within 1.5 eV of the Fermi level the density of states, per eV and atom and averaged over about 0.1 eV, is highest (1.59) at +0.60 eV. Within 1.5 eV of the Fermi level it is lowest (0.68) at −0.15 eV."]}, "run_times": {"this_property": ["Our DFT code, r²SCAN single point with density of states (8 atoms, 8×8×8 k-mesh, 15×15×15 k-mesh for the density of states): 23 s on 16 vCPUs (AMD EPYC)."]}}